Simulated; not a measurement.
{"formula": "Zr", "space_group": "Im-3m", "property": "orbital make-up of the electronic states", "method": {"name": "r²SCAN, with Löwdin's projections of the states", "program": "our DFT code", "known_error": "In our tests on 61 crystals, our DFT code and VASP agreed within 0.05 eV on a centre and 1 point on a share nine times in ten, but another choice of orbitals often changes a share by 10 to 60% of itself, and typically moves a centre by 0.1 eV, or by 0.3 for an early metal's d and 0.7 for a metal's p."}, "notes": ["Our DFT code projects the states on free atoms' orbitals, made orthogonal by Löwdin's method, and our own script averages over energy, so counts and shares are approximate.", "A shell's centre is the mean energy of the middle 80% of its filled states, over all its element's atoms, and its marks are the means around their 10% and 90% points. Its count includes its share of the bonds, so a formally empty shell has one too.", "Energies are from the Fermi level, and states are counted down to −17 eV. A shell may have gaps between its marks, so its centre is a mean and needn't be a level. Weight in a distant band can pull a mark far out, and the centre too.", "Densities of states are of both spins, and are converged to about 5%, except beside narrow peaks and in dips. Those at the Fermi level are averaged over about 0.1 eV, so beside a steep edge they take in its tail.", "The rest of the states lies in shells that aren't named, such as most elements' outer s, or in no orbital, as between the atoms. Most metals' empty p shells aren't projected on, so their neighbours' counts and shares take in part of that weight.", "The remaining notes are on the crystal's structure and ground state.", "A real form can lie above another if it is made at high pressure or temperature. DFT can also misrank two forms, as r²SCAN puts rutile above anatase, and hcp Co above bcc."], "values": {"filled_shells": {"Zr 4d": {"electrons_per_atom": 3.1, "centre_eV": -1.19, "lower_mark_eV": -2.5, "upper_mark_eV": -0.2}}, "states_at_the_fermi_level_per_eV_per_atom": 1.69, "mean_states_per_eV_per_atom_in_ranges_from_the_fermi_level": {"−1.5 to 0 eV": 1.33, "−0.3 to 0 eV": 1.76, "0 to 0.3 eV": 1.93, "0 to 1.5 eV": 1.21}, "shares_at_the_fermi_level_percent": {"Zr 4d": 88, "the rest": 12}, "states_at_the_fermi_level_per_eV_per_atom_of_its_element": {"Zr 4d": 1.48}}, "structure": {"cell": {"a": 3.579}, "sites": [["Zr", "2a", 0, 0, 0]], "relaxed_in": "r²SCAN", "starting_structure": "a calculated one from the Materials Project"}, "ground_state": {"method": "r²SCAN", "program": "our DFT code", "energy_above_hull_meV_per_atom": 131, "magnetic_order": "none"}, "notes_on_the_results": {"notes": ["Within 1.5 eV of the Fermi level the density of states, per eV and atom and averaged over about 0.1 eV, is highest (2.50) at −0.65 eV. It stays above half of that from −0.83 to +0.68 eV. Within 1.5 eV of the Fermi level it is lowest (0.29) at the upper end of that range.", "The remaining notes are on the crystal's structure and ground state.", "Another structure of this formula, a measured one (COD 9008523) in space group P6_3/mmc, lies 119 meV per atom below the crystal."]}, "run_times": {"this_property": ["Our DFT code, r²SCAN single point with density of states (1 atom, 14×14×14 k-mesh, 26×26×26 k-mesh for the density of states): 4 s on 4 vCPUs (Intel Xeon)."]}}